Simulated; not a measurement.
{"formula": "Ba3Pa2As2O5", "space_group": "I4/mmm", "property": "refractive index and optical absorption", "method": {"name": "r²SCAN by independent particles, moved to HSE06's gap, without excitons, local fields, phonons or spin–orbit coupling", "program": "dft", "known_error": "In our tests on 54 crystals with direct gaps over 1.2 eV, it missed the refractive index measured below the gap by 3% on average, while Abbe numbers were about a quarter too high, and absorption near the edge was often only half the measured."}, "notes": ["The onsets share the error of HSE06's gap. In our three tests on gaps that end in an empty f level, HSE06 without spin–orbit coupling lay 0 to 1.1 eV above the measured optical gap.", "Coordinates of k are in the reciprocal axes of the conventional cell.", "The remaining notes are on the crystal's structure and ground state.", "Few compounds of Pa have been made, so a missing competing phase is likelier than usual.", "The ground state's two gaps alone don't show whether spin–orbit coupling has inverted the bands.", "Where empty 5f levels set the gap, that in r²SCAN can be far narrower than a hybrid functional's, and we haven't tested it against measurement.", "With spin–orbit coupling a gap in r²SCAN is usually too narrow, unless the bands are inverted, so it needn't be nearer the real one than the gap without."], "caution": "Some of these results are doubtful; see the notes after them.", "structure": {"cell": {"a": 4.461, "c": 27.407}, "sites": [["Ba", "2a", 0, 0, 0], ["Ba", "4e", 0, 0, 0.1928], ["Pa", "4e", 0, 0, 0.4202], ["As", "4e", 0, 0, 0.3187], ["O", "2b", 0, 0, 0.5], ["O", "8g", 0, 0.5, 0.0699]], "relaxed_in": "r²SCAN", "starting_structure": "a calculated one from the Alexandria database"}, "values": {"refractive_index_at_long_wavelengths": 2.47, "electronic_permittivity": 6.11, "refractive_index_at_589_nm": 2.91, "refractive_index_at_589_nm_by_polarisation": {"across c": 2.79, "along c": 3.16}, "birefringence_at_long_wavelengths": 0.258, "birefringence_at_589_nm": 0.37, "abbe_number": null, "onset_of_direct_absorption_at_1_per_μm_eV": 2.13, "onset_above_band_gap_eV": 0.59, "onset_of_direct_absorption_at_10_per_μm_eV": 2.49, "direct_absorption_at_589_nm_per_μm": 0.74, "efficiency_of_an_ideal_solar_cell_0.5_μm_thick_by_direct_absorption_percent": 18.1}, "ground_state": {"method": "r²SCAN", "program": "dft", "energy_above_hull_meV_per_atom": 42, "magnetic_order": "none"}, "notes_on_the_results": {"notes": ["Every transition is moved up by 0.86 eV, which makes the least direct gap 1.54 eV, as in HSE06. That is also its band gap.", "The transition across r²SCAN's least direct gap, at the zone-boundary point k = (0, 0, 1), is weak: its Kane energy 2|p|²/m is 0.02 eV, as a mean over polarisations (0.04 across c and 0.00 along c). That is summed over the 2 transitions within about 0.03 eV of the lowest. The first transition at that point whose mean Kane energy is 1 eV or more lies 0.63 eV higher.", "Direct absorption that is under 1 per μm, but can still matter in a thick piece, begins at the least direct gap of 1.54 eV.", "The polarisations' onsets lie close together: their spread, from where one reaches 1 per μm to where all do, is 0.02 eV.", "Up to 9 eV, the mean ε₂, smoothed by 0.1 eV, has 7 peaks, of which the lowest in energy and the most prominent are 5.2 at 2.8 eV, 4.1 at 4.4 eV, 5.9 at 7.0 eV and 5.4 at 8.3 eV.", "Light of 589 nm lies above the direct gap, so the index there is the real part of a complex one, which we haven't tested and which can change fast with the wavelength. The mean index rises by 0.4167 from 656 to 486 nm, for an Abbe number of 4.6, which doesn't count, since the crystal absorbs at or near those wavelengths.", "Sunlight (AM1.5G) offers 27.6 mA/cm² above the band gap of 1.54 eV, of which a film 500 nm thick on a mirror, with no reflection at its front, absorbs 16.0. With only the radiative loss of a perfect absorber with that gap, a film's efficiency would be 18.1%. That is as uncertain as the absorption near the edge.", "The shift exceeds the gap that it corrects, so the strength of the absorption near the edge is uncertain. If p, d or f levels of Pa form a band edge, spin–orbit coupling mixes them, which can brighten a weak or forbidden transition, though not one that parity forbids. r²SCAN misplaces the f levels of Pa, so the transitions from or to them are unreliable.", "Spin–orbit coupling, which is left out, narrows the least direct gap by 0.26 eV, and may move the onsets by as much. The absorption at 589 nm could then be much stronger. A solar cell's efficiency could be far from this one."]}, "run_times": {"this_property": ["HSE06 single point with band energies (12 atoms, 72 k-points, bands at 1 k-point): 77 s on 16 vCPUs (Intel Xeon).", "r²SCAN single point with independent-particle optics (12 atoms, 128 k-points, 64-point k-mesh for the optics, 149 bands, k·p interpolation between the k-points): 88 s on 4 vCPUs (Intel Xeon).", "r²SCAN single point with independent-particle optics (12 atoms, 128 k-points, 1 k-point for the optics, 57 empty bands): 41 s on 4 vCPUs (Intel Xeon).", "Together these used 29 vCPU-minutes."]}}